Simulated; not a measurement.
{"formula": "ZnCl2", "space_group": "P4_2/nmc", "property": "infrared spectrum", "method": {"name": "r²SCAN+rVV10, from the harmonic vibrations at Γ and the Born charges, with the response to a field in r²SCAN", "program": "dft", "known_error": "In our tests of r²SCAN on 200 measured infrared and Raman lines of 41 crystals, half of the frequencies were within 1.6% and nine in ten within 7%, soft ones worst, but no intensity was compared with a measurement."}, "notes": ["Only a few kinds of bond are examined in naming a mode's motion, so it may also stretch others.", "The lines are at their harmonic, transverse frequencies. Stability away from Γ wasn't calculated. Intensities are areas, averaged over directions and for a mole of the formula as it's written. A relative one has the largest as 100, and is null where symmetry forbids the line. Brackets give the direction of the field that is absorbed. Only the main shares of the kinetic energy are given.", "The remaining notes are on the crystal's structure and ground state.", "The gap of a halide in r²SCAN+rVV10 is typically 25 to 35% too narrow, by our tests."], "values": {"infrared_active_lines": 3, "strongest_line_cm-1": 266, "its_intensity_km_per_mol": 250, "total_intensity_km_per_mol": 368, "highest_polar_longitudinal_frequency_cm-1": 318, "lines": [{"frequency_cm-1": 40, "symmetry": "Eg", "relative_intensity": null, "raman_active": true, "kinetic_energy": "Zn 58%, Cl 42%"}, {"frequency_cm-1": 54, "symmetry": "B1g", "relative_intensity": null, "raman_active": true, "kinetic_energy": "Zn 51%, Cl 49%"}, {"frequency_cm-1": 79, "symmetry": "Eu (⊥ c)", "relative_intensity": 19, "raman_active": false, "kinetic_energy": "Cl 77%, Zn 23%"}, {"frequency_cm-1": 88, "symmetry": "Eg", "relative_intensity": null, "raman_active": true, "kinetic_energy": "Cl 84%, Zn 16%"}, {"frequency_cm-1": 243, "symmetry": "B2u", "relative_intensity": null, "raman_active": false, "kinetic_energy": "Cl 100%"}, {"frequency_cm-1": 255, "symmetry": "A1g", "relative_intensity": null, "raman_active": true, "kinetic_energy": "Cl 100%"}, {"frequency_cm-1": 266, "symmetry": "Eu (⊥ c)", "relative_intensity": 100, "raman_active": false, "kinetic_energy": "Cl 71%, Zn 29%", "motion": "stretches Zn–Cl"}, {"frequency_cm-1": 274, "symmetry": "Eg", "relative_intensity": null, "raman_active": true, "kinetic_energy": "Cl 74%, Zn 26%", "motion": "stretches Zn–Cl"}, {"frequency_cm-1": 284, "symmetry": "A2u (∥ c)", "relative_intensity": 28, "raman_active": false, "kinetic_energy": "Zn 52%, Cl 48%", "motion": "stretches Zn–Cl"}, {"frequency_cm-1": 317, "symmetry": "B1g", "relative_intensity": null, "raman_active": true, "kinetic_energy": "Cl 51%, Zn 49%", "motion": "stretches Zn–Cl"}]}, "structure": {"origin_choice": 2, "cell": {"a": 3.661, "c": 10.553}, "sites": [["Zn", "2a", 0.75, 0.25, 0.75], ["Cl", "4d", 0.25, 0.25, 0.1222]], "relaxed_in": "r²SCAN+rVV10", "starting_structure": "a calculated one from the Materials Project"}, "ground_state": {"method": "r²SCAN+rVV10", "program": "dft", "energy_above_hull_meV_per_atom": 0, "magnetic_order": "none"}, "notes_on_the_results": {"notes": ["By symmetry, the optical modes are A1g + 2B1g + 3Eg, seen in Raman spectra alone; A2u + 2Eu, seen in infrared spectra alone; and B2u, seen in neither.", "The Born charges, as means over directions and each element's atoms, are 1.96 for Zn and −0.98 for Cl. A line's dipole needn't follow from the mean Born charges, since their principal values run from −1.61 to −0.55 for Cl."]}, "run_times": {"this_property": ["r²SCAN+rVV10 finite-difference Γ-point phonons with their ground state (6 atoms, 100 k-points): 21 s on 16 vCPUs (Intel Xeon).", "r²SCAN DFPT permittivity and Born charges with their ground state (6 atoms, 100 k-points, further k-points of its own for the field's response): 30 s on 4 vCPUs (Intel Xeon).", "Together these used 7.6 vCPU-minutes."]}}